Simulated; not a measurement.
{"formula": "NiGa2O4", "space_group": "Imma", "property": "electronic permittivity and Born charges", "method": {"name": "HSE06 perturbation theory, with the ions held, on the structure from r²SCAN+U (U = 2.4 eV on Ni), in its magnetic order", "program": "dft", "known_error": "In our tests of HSE06 on 15 magnetic insulators, beside four in which it gave no value or didn't finish, the electronic permittivity was typically 6% from the measured one, and no crystal's mean error was much over 10%, except in two compounds of Eu, whose values were 20 and 51% too high."}, "notes": ["The indices and the reflectance, at normal incidence, hold well below the gap and above the vibrations, and the polarisability is by Clausius and Mossotti's relation. A single permittivity is a mean over directions, and the single index and the reflectance follow from the mean electronic permittivity. The principal indices are listed lowest first, and the birefringence is their spread.", "Tensors have x along a and y in the plane of a and b, and a Born tensor is that of the atom at its site's listed position, with a row for each direction of the field. An element's sites are numbered in the structure's order.", "The structure's stability wasn't tested in HSE06.", "The remaining notes are on the crystal's structure and ground state.", "In our tests on oxides of divalent Mn or Ni, the gap in r²SCAN with a U was mostly too narrow, by up to 1.8 eV.", "r²SCAN+U can choose the wrong magnetic order, or give one to a crystal that really has none."], "caution": "The crystal's structure or ground state is in some doubt; see the notes after the results.", "values": {"electronic_permittivity": 3.9, "refractive_index": 1.97, "principal_refractive_indices": [1.966, 1.973, 1.982], "birefringence": 0.016, "reflectance_below_the_gap": 0.107, "electronic_polarisability_Å3_per_formula_unit": 8.28, "electronic_permittivity_tensor": [[3.86, 0, 0], [0, 3.93, 0], [0, 0, 3.89]], "born_charges_e": [{"site": "Ni", "mean": 1.87, "tensor": [[1.91, 0, 0.15], [0, 1.92, 0], [0.15, 0, 1.79]]}, {"site": "Ga1", "mean": 3.28, "tensor": [[3.1, 0, 0], [0, 3.42, 0.08], [0, 0.06, 3.32]]}, {"site": "Ga2", "mean": 3.08, "tensor": [[3.13, 0, 0], [0, 3.02, 0], [0, 0, 3.08]]}, {"site": "O1", "mean": -2.01, "tensor": [[-1.72, 0, 0], [0, -2.25, 0.32], [0, 0.28, -2.05]]}, {"site": "O2", "mean": -2.11, "tensor": [[-2.35, 0, 0.33], [0, -1.93, 0], [0.36, 0, -2.04]]}]}, "structure": {"cell": {"a": 5.79, "b": 5.909, "c": 8.256}, "sites": [["Ni", "4c", 0.25, 0.25, 0.25], ["Ga", "4a", 0, 0, 0], ["Ga", "4e", 0, 0.25, 0.6328], ["O", "8h", 0, 0.0066, 0.2369], ["O", "8i", 0.2352, 0.25, 0.0005]], "relaxed_in": "r²SCAN+U (U = 2.4 eV on Ni)", "starting_structure": "a calculated one from the Materials Project"}, "ground_state": {"method": "r²SCAN+U", "program": "dft", "energy_above_hull_meV_per_atom": 6, "magnetic_order": "antiferromagnetic"}, "notes_on_the_results": {"notes": ["The remaining notes are on the crystal's structure and ground state.", "The crystal lies 6 meV per atom above another structure of this formula, one from OQMD in space group P4_122."]}, "run_times": {"this_property": ["HSE06 single point (28 atoms, 3×3×3 k-mesh, spin-polarised): 37 s on 16 vCPUs (AMD EPYC).", "HSE06 DFPT permittivity and Born charges with their ground state (28 atoms, 3×3×3 k-mesh, 144-point k-mesh for the field's response in a reduced basis, 2×2×2 k-mesh for the exact exchange in that response, spin-polarised): 1.9 h on 32 vCPUs (AMD EPYC).", "Together these used 62 vCPU-hours."]}}